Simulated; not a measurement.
{"formula": "Nd4MgIr", "space_group": "F-43m", "property": "electron–phonon coupling and superconductivity", "method": {"name": "Harmonic phonons and their coupling to the electrons by linear response in r²SCAN, without spin–orbit coupling, and then the isotropic Eliashberg equations, with an assumed μ* of 0.13, the conventional value (arXiv:cond-mat/9604124), which we take at the phonons' root mean square energy", "program": "our DFT code", "known_error": "In our tests on 39 superconductors it gave 0.3 to 5.5 times the measured transition temperature, and typically 1.3 times, on 20 its λ was typically 1.5 times the value inferred from experiment, and a few metals that hardly superconduct, or don't, got transitions of up to 12 K, but no crystal in those tests has 4f moments."}, "notes": ["The mesh of phonons stands for a supercell 14 Å wide. The electrons' smearing of 0.4 eV, with which the phonons were calculated, can hide a weak charge-density wave. For the sums over the Fermi surface, the phonons and their coupling were interpolated onto a much denser mesh.", "The 4f moments of Nd, which would break the pairs and could remove any transition, are left out. Spin–orbit coupling is left out, which may matter with Ir.", "Our own script gets the gap at 0 K, which is Δ and not 2Δ, from the isotropic transition by Mitrović's fit, the coherence length from that gap, and the penetration depth from λ and the plasma energy, as means over directions for a crystal without defects.", "The remaining notes are on the crystal's structure and ground state.", "Nd is calculated as trivalent, with its 4f electrons held in the core, so their moment and levels are left out. Its PAW file is pslibrary's, regenerated with an added f projector that was set by agreement with VASP.", "The ground state's values with spin–orbit coupling are our DFT code's without it, plus the changes that VASP finds in r²SCAN, since our DFT code can't add it with our PAW files that hold 4f electrons in the core."], "caution": "Some of these results are doubtful; see the notes after them.", "values": {"electron_phonon_coupling_lambda": 0.53, "lambda_by_the_element_that_moves": {"Nd": 0.39, "Mg": 0.02, "Ir": 0.11}, "three_lowest_branches_share_of_lambda_percent": 10, "most_strongly_coupled_share_of_the_zone_that_gives_half_of_lambda_percent": 47, "superconducting_temperature_without_4f_moments_K": 0.77, "superconducting_temperature_at_other_mu_star_without_4f_moments_K": {"0.10": 1.3, "0.16": 0.43}, "superconducting_temperature_anisotropic_without_4f_moments_K": 0.81, "superconducting_temperature_by_mcmillans_formula_without_4f_moments_K": 0.88, "superconducting_temperature_by_allen_and_dynes_formula_without_4f_moments_K": 0.9, "superconducting_gap_without_4f_moments_meV": 0.12, "london_penetration_depth_without_4f_moments_nm": 140, "coherence_length_without_4f_moments_nm": 230, "sommerfeld_coefficient_with_phonon_enhancement_mJ_per_K2_per_mol_of_formula_units": 19, "states_of_both_spins_at_fermi_level_per_eV_per_atom": 0.86, "plasma_energy_eV": 1.8, "root_mean_square_fermi_speed_1e6_m_per_s": 0.2, "coupling_weighted_logarithmic_mean_phonon_energy_meV": 8.1, "coupling_weighted_root_mean_square_phonon_energy_meV": 10, "lambda_times_mean_square_phonon_energy_meV2": 54, "phonon_energy_below_which_half_of_lambda_lies_meV": 8.0, "highest_phonon_energy_meV": 31}, "structure": {"cell": {"a": 14.161}, "sites": [["Nd", "16e", 0.0958, 0.0958, 0.0958], ["Nd", "24f", 0.3113, 0, 0], ["Nd", "24g", 0.5615, 0.25, 0.25], ["Mg", "16e", 0.3284, 0.3284, 0.3284], ["Ir", "16e", 0.8913, 0.8913, 0.8913]], "relaxed_in": "r²SCAN", "starting_structure": "a calculated one from the Materials Project"}, "ground_state": {"method": "r²SCAN", "program": "our DFT code", "energy_above_hull_meV_per_atom": 0, "magnetic_order_without_4f_moments": "none"}, "notes_on_the_results": {"notes": ["The anisotropic transition temperature is from equations that let the gap vary over the Fermi surface, and follow the density of states away from the Fermi level. At a quarter of that temperature, the middle 90% of the states at the Fermi level have gaps of 0.109 to 0.139 meV, a spread of 25% of their mean. With a transition under 1 K, that spread is unsure, and isn't among the values.", "With an eighth of the points on the mesh for the Fermi surface, λ comes out 6% higher, and the transition 0.2 K higher. That is usually mostly the coarser mesh's own error, and no error bar. The full mesh's density of states is within 3% of the converged one. The phonons' own mesh wasn't refined. At q = (0.5, 0.5, 0.5) in the reciprocal axes of the cell that is given, where a distortion would double the primitive cell, the phonons are merely interpolated, so an instability there could be missed."]}, "run_times": {"this_property": ["Our DFT code, r²SCAN single point, 2 runs (24 atoms): 28 s (16 k-points) and 84 s (5×5×5 k-mesh) on 4 vCPUs (AMD EPYC).", "Our DFT code, r²SCAN relaxation (24 atoms, 4×4×4 k-mesh, 2 steps): 13 s on 16 vCPUs (Intel Xeon).", "Our DFT code, r²SCAN DFPT electron–phonon coupling with its ground state, Boltzmann resistivity and Eliashberg equations (24 atoms, 32 k-points, 4-point q-mesh, 864-point fine k- and q-mesh): 8.2 h on 60 vCPUs (Intel Xeon).", "Together these used 489 vCPU-hours."]}}